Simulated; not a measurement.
{"formula": "Pd8AlSe2", "space_group": "C2/m", "property": "plasma frequency and Fermi velocity", "method": {"name": "r²SCAN", "program": "The DFT code and BoltzTraP2 26.3.1", "known_error": "In our tests on 28 metals, its plasma frequencies missed the measured ones by 13% in the median and were mostly too high, most of all in the magnets Fe and FeSn, at 1.7 and 2.6 times the measured."}, "notes": ["BoltzTraP2 interpolated the bands from 914 irreducible k-points. The sums over the Fermi surface are at 300 K, without spin–orbit coupling. The plasma frequency is Drude's, unscreened. All electrons are taken to have one mean free path λ, which isn't calculated. Correlations that make electrons heavier are left out."], "caution": "The crystal's structure or ground state is in some doubt; see the notes after the results.", "values": {"plasma_frequency_eV": 3.23, "rms_fermi_velocity_1e5_m_per_s": 3.85, "resistivity_times_mean_free_path_1e-16_ohm_m2": 19.4, "lowest_plasma_frequency_eV": 2.66, "highest_plasma_frequency_eV": 3.53, "resistivity_times_mean_free_path_along_best_axis_1e-16_ohm_m2": 15.8, "resistivity_times_mean_free_path_along_worst_axis_1e-16_ohm_m2": 27.3}, "structure": {"cell": {"a": 14.287, "b": 4.131, "c": 6.371, "beta": 114.08}, "sites": [["Pd", "4i", 0.0894, 0, 0.452], ["Pd", "4i", 0.1738, 0, 0.9608], ["Pd", "4i", 0.3232, 0, 0.722], ["Pd", "4i", 0.468, 0, 0.1912], ["Al", "2a", 0, 0, 0], ["Se", "4i", 0.3268, 0, 0.3272]], "relaxed_in": "r²SCAN", "starting_structure": "a calculated one from the Alexandria database"}, "ground_state": {"method": "r²SCAN", "program": "dft", "energy_above_hull_meV_per_atom": 52, "magnetic_order": "none"}, "notes_on_the_results": {"notes": ["The plasma frequency is 3.53 eV at 5° from the normal to the ab plane, 3.43 along b and 2.66 at 5° from a, with a root mean square of 3.23. On their own k-mesh, these sums have 0.42 states per eV and atom at the Fermi level.", "The resistivity times λ is 15.8 × 10⁻¹⁶ Ω m² at 6° from the normal to the ab plane, 18.1 along b and 27.3 at 6° from a, with a harmonic mean of 19.4.", "The remaining notes are on the crystal's structure and ground state.", "Started from a learned potential's guess instead, DFT relaxes the crystal into another form, with space group C2/m and 15.76 Å³ per atom, which is 11 meV per atom lower, and which the energy above the hull doesn't count."]}, "run_times": {"this_property": ["r²SCAN single point with band energies, 5 runs (11 atoms, 270 k-points): from 11 s (bands at 121 k-points) to 29 s (bands at 914 k-points) on 16 vCPUs (AMD EPYC), summing to 94 s.", "BoltzTraP2, band interpolation and Boltzmann transport, 3 runs (11 atoms, 5 bands): from 3 s (121 irreducible k-points) to 6 s (914 irreducible k-points) on 4 vCPUs (AMD EPYC), summing to 12 s.", "Together these used 26 vCPU-minutes."]}}